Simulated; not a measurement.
{"formula": "CsLi2I2Cl", "space_group": "Cmcm", "property": "spin–orbit splittings at the band edges", "method": {"name": "r²SCAN with spin–orbit coupling", "program": "dft", "known_error": "In our tests on 11 semiconductors with no atom heavier than tellurium, r²SCAN's split-off energies were typically 5% under the measured ones (in Carrier and Wei, arXiv:cond-mat/0403409), while its gaps are usually too narrow, and its spin splittings have had only one test against measurement (Sakano et al., arXiv:1205.3005)."}, "notes": ["The bands, and so the gap, were made self-consistent with spin–orbit coupling, with no atom moved.", "The crystal has an inversion, which with time reversal keeps every level twofold, so no band's spins are split.", "The remaining notes are on the crystal's structure and ground state.", "The gap of a halide in r²SCAN+rVV10 is typically 25 to 35% too narrow, by our tests.", "With spin–orbit coupling a gap in r²SCAN+rVV10 is usually too narrow, so it needn't be nearer the real one than the gap without."], "values": {"r²SCAN_gap_without_the_coupling_eV": 4.75, "r²SCAN_gap_with_the_coupling_eV": 4.61, "valence_top_at": "Γ", "conduction_bottom_at": "Γ", "valence_spin_splitting_meV": 0, "valence_spin_splitting_coefficient_α_eV_Å": 0, "conduction_spin_splitting_meV": 0, "conduction_spin_splitting_coefficient_α_eV_Å": 0}, "structure": {"cell": {"a": 10.542, "b": 12.217, "c": 6.287}, "sites": [["Cs", "4c", 0, 0.1651, 0.25], ["Li", "8e", 0.3577, 0, 0], ["I", "8g", 0.2117, 0.8718, 0.25], ["Cl", "4c", 0, 0.5819, 0.25]], "relaxed_in": "r²SCAN+rVV10", "starting_structure": "a calculated one from the Alexandria database"}, "ground_state": {"method": "r²SCAN+rVV10", "program": "dft", "energy_above_hull_meV_per_atom": 28, "magnetic_order": "none"}, "notes_on_the_results": {"notes": ["Without the coupling, neither edge is a threefold level that lies clear of the other bands, so no split-off energy is given."]}, "run_times": {"this_property": ["r²SCAN single point, 2 runs (12 atoms): 10 s (24 k-points) and 18 s (90 k-points) on 4 vCPUs (Intel Xeon).", "r²SCAN single point with band energies, 2 runs (12 atoms, 24 k-points): 16 s (bands at 15 k-points) and 37 s (bands at 34 k-points) on 4 vCPUs (Intel Xeon).", "r²SCAN+SOC single point with band energies (12 atoms, 24 k-points, with a search for the band edges over many further k-points): 13 s on 16 vCPUs (Intel Xeon).", "Together these used 8.9 vCPU-minutes."]}}